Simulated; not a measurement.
{"formula": "SrPdAsO6", "space_group": "P312", "property": "band gap", "method": {"name": "HSE06, without phonons or spin–orbit coupling", "program": "The DFT code, with its own PAW data", "known_error": "We have no test on such magnets, and in our tests on 44 magnetic insulators of 3d metals HSE06 missed the measured gap by 0.7 eV on average."}, "notes": ["The remaining notes are on the crystal's structure and ground state.", "Without a U, r²SCAN can turn an insulating oxide or halide with moments into a metal.", "r²SCAN can give a metal moments that are too large, or that the real one lacks, and can choose the wrong order."], "caution": "Some of these results are doubtful; see the notes after them.", "structure": {"cell": {"a": 5.03, "c": 5.432}, "sites": [["Sr", "1a", 0, 0, 0], ["Pd", "1d", "1/3", "2/3", 0.5], ["As", "1f", "2/3", "1/3", 0.5], ["O", "6l", 0.3853, 0.0206, 0.6939]], "relaxed_in": "r²SCAN", "starting_structure": "a calculated one from the Alexandria database"}, "values": {"band_gap_eV": 0.15, "gap_type": null, "least_direct_gap_eV": null, "sizes_of_the_largest_moments_within_atomic_spheres_μB": {"Pd": 0.25, "O": 0.23}}, "ground_state": {"method": "r²SCAN", "program": "dft", "energy_above_hull_meV_per_atom": 96, "band_gap_eV": 0.0, "magnetic_order": "ferromagnetic", "kind_of_order_is_decided_in_this_method": false}, "notes_on_the_results": {"notes": ["By itself the majority spin has a gap of 3.42 eV, and the minority spin one of 0.15.", "The band edges were sought over the whole zone, but the least direct gap wasn't.", "HSE06's state is the lowest that the DFT code found in a search among other orbitals, spin states and valences, in the ground state's cell and magnetic order.", "It lies 1.7 meV per atom below the state that HSE06 reaches without a search, which has no gap.", "So the result hangs on a very small difference in energy.", "Atoms of O whose moments are alike in size in r²SCAN, at about 0.11 μB, have from 0.05 to 0.23 μB in it.", "Its electrons have less symmetry than the structure, which wasn't relaxed in that state.", "A distortion would probably widen the gap.", "The search can miss a lower state, and doesn't try orders of the charges or orbitals that need a larger cell.", "The gap is from a k-mesh of 135 points, and is 8% narrower on one of 336.", "HSE06 can hold up moments and open a false gap in a compound of a 4d or 5d metal that is really a metal, as many ruthenates and molybdates are.", "The remaining notes are on the crystal's structure and ground state.", "The magnetic order is undecided, since the lowest states are too close to rank with confidence.", "The Pd ions lie on a symmetry axis and, by a rough count from the net moment, may have their d level partly filled. Uniform strains that split it led to no clearly lower state, but no run started from a Jahn–Teller distortion that alternates from ion to ion. So r²SCAN could have missed a gap that needs such a distortion, or an order of the orbitals or charges."]}, "run_times": {"this_property": ["HSE06 single point (9 atoms, 135 k-points, spin-polarised): 36 s on 16 vCPUs (Intel Xeon).", "HSE06 search for a lower state of the electrons (9 atoms, 135 k-points, spin-polarised): 9.2 min on 16 vCPUs (Intel Xeon).", "HSE06 single point with a search for the band edges (9 atoms, 135 k-points, spin-polarised): 33 s on 16 vCPUs (Intel Xeon).", "HSE06 single point with a search for the band edges, on a denser k-mesh (9 atoms, 336 k-points, spin-polarised): 2.1 min on 16 vCPUs (Intel Xeon).", "Together these used 3.3 vCPU-hours."]}}